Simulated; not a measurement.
{"formula": "Sc3As2", "space_group": "P4/m", "property": "relaxed structure and formation energy", "method": {"name": "r²SCAN", "program": "dft", "known_error": "On compounds other than oxides and halides in our tests, it missed measured formation enthalpies by 0.06 eV per atom and volumes by 1.6% on average. Its competing phases and elements may have used any of our builds. Put on one zero, their energies agreed within 0.13 meV per atom in nine of ten, but about one magnetic run in fifty ended in another state."}, "notes": ["A learned potential took the relaxation's first steps, and DFT finished it. No distortion of lower symmetry was looked for, except any that an order of spins or orbitals brings, so the crystal may be unstable against one.", "The hull is built from a list of measured and predicted phases of these elements, in the same method. Most of those were relaxed by a learned potential and then loosely by DFT, which in a few left the potential's cell as it was.", "In our tests the cohesive energies of 22 transition metals missed by 0.4 eV per atom on average, and a compound carries its elements' errors in proportion.", "The states at the Fermi level are averaged over about 0.1 eV.", "A label such as Sc1 counts that element's sites, in the structure's order.", "A real form can lie above another if it is made at high pressure or temperature. DFT can also misrank two forms, as r²SCAN puts rutile above anatase, and hcp Co above bcc."], "caution": "Some of these results are doubtful; see the notes after them.", "structure": {"cell": {"a": 10.345, "c": 3.866}, "sites": [["Sc", "1a", 0, 0, 0], ["Sc", "1d", 0.5, 0.5, 0.5], ["Sc", "2e", 0, 0.5, 0], ["Sc", "4j", 0.3071, 0.3649, 0], ["Sc", "4k", 0.1046, 0.7825, 0.5], ["As", "4j", 0.081, 0.246, 0], ["As", "4k", 0.2239, 0.5496, 0.5]], "relaxed_in": "r²SCAN", "before_relaxation": {"source": "a calculated one from the Materials Project", "space_group": "P4/m", "cell": {"a": 10.364, "c": 3.869}, "sites": [["Sc", "1a", 0, 0, 0], ["Sc", "1d", 0.5, 0.5, 0.5], ["Sc", "2e", 0, 0.5, 0], ["Sc", "4j", 0.3069, 0.365, 0], ["Sc", "4k", 0.1047, 0.7827, 0.5], ["As", "4j", 0.0808, 0.2463, 0], ["As", "4k", 0.2236, 0.5499, 0.5]]}}, "values": {"formation_energy_eV_per_atom": -1.279, "energy_above_hull_meV_per_atom": 45, "cohesive_energy_eV_per_atom": 4.84, "band_gap_eV": 0.0, "states_at_fermi_level_per_eV_per_atom": 0.66, "unenhanced_sommerfeld_coefficient_mJ_per_K2_per_mol_of_atoms": 1.56, "density_g_per_cm3": 4.57, "volume_Å3_per_atom": 20.69, "magnetic_order": "ferromagnetic", "kind_of_order_is_decided_in_this_method": true, "net_moment_μB_per_formula_unit": 0.96, "dimensions_of_bonding": 3, "is_polar": false, "nearest_neighbours_Å": {"Sc–As": 2.64}, "neighbours": {"Sc1": "4 As at 2.68 Å and 8 Sc at 3.16 Å", "Sc2": "4 As at 2.90 Å and 8 Sc at 3.11 Å", "Sc3": "6 As (2 at 2.76 and 4 at 3.06 Å) and 6 Sc (2 at 3.47 and 4 at 3.67 Å) [ScAs₆ octahedron, uneven bonds, angles 78 to 102°]", "Sc4": "5 As (1 at 2.64, 2 at 2.84 and 2 at 2.85 Å) and 7 Sc at 3.11 to 3.47 Å", "Sc5": "5 As (1 at 2.71, 2 at 2.74 and 2 at 2.81 Å) and 8 Sc at 3.16 to 3.67 Å", "As1": "7 Sc at 2.64 to 2.81 Å", "As2": "8 Sc at 2.71 to 3.06 Å"}, "lowest_mixture_of_other_formulas": [{"formula": "Sc5As3", "space_group": "Pnma", "share_of_atoms": 0.8, "formation_energy_eV_per_atom": -1.244, "structure_is_from": "the Materials Project"}, {"formula": "ScAs", "space_group": "Fm-3m", "share_of_atoms": 0.2, "formation_energy_eV_per_atom": -1.593, "structure_is_from": "the Materials Project"}], "energy_above_that_mixture_meV_per_atom": 35}, "measured": ["Measured on Sc3As2 (Pnma): volume 20.49 Å³/atom (diffraction)."], "notes_on_the_results": {"notes": ["Through its 4 to 6 As, each Sc shares faces with 0 to 2 Sc, edges with 8 to 10 Sc, and corners with 8 to 18 Sc (Sc–As–Sc 123 to 155°).", "The formation energy is relative to hcp Sc (ferromagnetic in r²SCAN, unlike the real metal; the moments lower that metal by about 40 meV per Sc atom) and black As (not its usual form).", "The crystal lies 45 meV per atom above another structure of this formula, one from the Materials Project in space group Pnma. That structure has a formation energy of −1.324 eV per atom and 20.5 Å³ per atom, and is listed with 20 atoms in its primitive cell. On its own mesh of k-points, that structure's gap is zero in r²SCAN. The Materials Project or the COD lists a sample in that space group.", "The relaxed crystal is itself among the listed phases, one from the Materials Project, and the Materials Project or the COD lists a sample in its space group.", "DFT often gives a metal weak moments that the real one lacks, so this one's may not be real."]}, "run_times": {"relaxation_and_ground_state": ["r²SCAN single point, 2 runs (20 atoms): 21 s (24 k-points, spin-polarised) and 21 s (108 k-points, light settings) on 4 vCPUs (AMD EPYC).", "r²SCAN single point, 9 runs (20 atoms): from 12 s (224 k-points) to 34 s (224 k-points, spin-polarised) on 16 vCPUs (AMD EPYC), summing to 3.3 min.", "r²SCAN relaxation, 2 runs (20 atoms, 90 k-points): 13 s (4 steps) and 37 s (spin-polarised, 5 steps) on 16 vCPUs (AMD EPYC).", "r²SCAN single point with band energies (20 atoms, 224 k-points, bands at 97 k-points, spin-polarised): 61 s on 16 vCPUs (AMD EPYC).", "Together these used 85 vCPU-minutes."]}}